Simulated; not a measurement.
{"material": "amorphous SiO₂/largely crystalline HfO₂ with an oxide layer of 75% Zr and 25% Pm", "family": "dipole layers between amorphous silica and largely crystalline hafnia", "design": {"dopant": "Zr", "codopant": "Pm", "share": 25}, "added_cations_1e14_per_cm2": {"Pm": 1.81, "Zr": 5.44}, "method": "Learned potentials made this structure. NEP89 quenched the two films, and PET-MAD relaxed them, and then, with every mass set to 25 u, melted the middle of the stack at 5000 K, held it at 3200 K for 4.5 ps, cooled it to 1400 K in 9 ps and then to 100 K, and relaxed it. r²SCAN in our DFT code at 500 eV (PAW, Γ point, dipole correction) then relaxed it for up to 12 steps, towards 0.12 eV/Å. Atoms tagged 0 stayed where the potentials put them, and those tagged 2 moved as one body. The undoped stacks' and crystalline oxides' values were calculated beforehand in our DFT code, with the same PAW files. A threshold shift is the vacuum step of a blank, which is the same stack with a layer of HfO₂, less this stack's. The learned potential is poor for open 4f shells, so it melted La in place of Pm, and only the DFT relaxation tells the two apart. There Pm is trivalent, with its 4f electrons held in the core, so their levels are left out of the gap.", "check_against_measurements": "This method missed its check: for six elements, differences between mean shifts were 0.32 V off, where 0.25 was allowed and predicting no change gives 0.44. That supports a large change's direction, and not its size. The other quantities are unchecked. No measured shift was compared for Pm. No measured shift was compared for Zr.", "limits": "There is no silicon channel, gate metal or fixed charge, and the layer was put at the interface by hand. The potentials have no explicit long-range electrostatics. PET-MAD's energies favour large dipoles more than r²SCAN's do, so it probably exaggerates differences between layers. The slab's free faces can set its gap. The melt's height is fixed by an assumed volume for each oxide, which the added thickness mostly repeats.", "note": "This is one small glass. Its step scatters from glass to glass by 0.6 to 1.2 V, depending on the layer, so only the mean of many is a prediction. A state's shares are as our DFT code divides it among the atoms, and another division would give other shares.", "caution": "Some of these results are doubtful; see the notes after them.", "zero_of_the_shifts": "The blank only adds HfO₂ to HfO₂, which should shift nothing, yet its vacuum step lies 0.26 ± 0.05 V from that of the stack with no layer, for an unknown cause. So the zero of these shifts is unsure by about that much, and those from the blank were mostly more negative than the measured ones. This layer's mean shift is negative from the blank and positive from the stack with no layer, so the calculation doesn't show which way it moves a threshold.", "threshold_shift_of_all_cells_V": {"mean": -0.224, "standard_error": 0.069, "cells": 126, "mean_from_the_stack_with_no_layer": 0.037}, "r2SCAN": {"vacuum_step_hafnia_less_silica_eV": -1.575, "slab_gap_eV": 4.306, "highest_filled_state_shares": {"Si": 0.01, "O": 0.96, "Hf": 0.02, "Zr": 0.01, "Pm": 0.0}, "lowest_empty_state_shares": {"Si": 0.0, "O": 0.39, "Hf": 0.6, "Zr": 0.01, "Pm": 0.0}, "threshold_shift_V": 0.179, "largest_force_left_eV_per_angstrom": 0.067, "dopants": {"Pm": {"effective_coordination_number": 5.73, "oxygen_bond_angstrom": 2.387, "share_of_its_oxygens_on_Si": 0.62, "share_of_its_oxygens_on_Hf": 0.23}, "Zr": {"effective_coordination_number": 5.2, "oxygen_bond_angstrom": 2.087, "share_of_its_oxygens_on_Si": 0.28, "share_of_its_oxygens_on_Hf": 0.6}}, "Si_O_Si_bridges": 42, "oxygens_on_one_Si": 12, "O_O_bonds": 0}, "structure_from_the_learned_potentials": {"cell_angstrom": [10.5, 10.5, 29.0], "elements": "Si O O Si O O O O O O O O O O Si O O O O Si O Si O Si O O O Si O O Si O Si Si O O O O O Si O O Si Si Si Si Si O O O O O O Si Si O O O Si Si Si Si O O O O O O Si Si O O O O Hf O O Hf Hf O O Hf O O O O O Hf Hf O O Hf Hf O O Hf O O O O O Hf O O O Hf Hf Hf O O Hf O O O Hf O O O O O O O O Hf O Hf Hf Hf Hf O O O O O O O O Hf Hf Hf Hf O O O O O O O Zr Zr O O O O O O Zr O O O O Zr O Zr Pm Pm Zr", "tags": "10011111001101001000000010101101100110010001010000011001001111001111100122122122222111111222112121112121222112121222112211221121211122121222111111111111111111111111111", "positions_angstrom": [[5.713, 5.238, 9.873], [6.033, 1.217, 6.291], [3.886, 8.082, 8.607], [3.237, 4.88, 11.746], [0.582, 0.811, 14.075], [0.444, 7.341, 11.837], [10.349, 0.68, 9.548], [6.431, 3.826, 9.949], [4.447, 2.524, 8.017], [1.002, 2.716, 5.254], [3.328, 3.354, 12.193], [6.894, 1.42, 10.28], [8.086, 0.843, 7.977], [1.452, 7.919, 9.695], [3.244, 1.565, 8.547], [6.092, 9.52, 7.823], [1.844, 5.202, 11.052], [9.304, 9.105, 8.026], [6.905, 5.936, 6.019], [1.547, 9.244, 5.858], [5.449, 5.414, 8.27], [9.769, 4.477, 8.487], [0.288, 3.91, 7.386], [2.596, 6.413, 5.981], [6.773, 10.206, 12.404], [10.462, 9.365, 5.579], [8.196, 9.768, 10.208], [6.982, 0.121, 6.993], [6.147, 4.786, 13.107], [4.27, 5.219, 10.569], [2.14, 1.703, 5.869], [0.869, 1.986, 11.831], [6.544, 6.26, 12.532], [4.805, 9.402, 8.794], [7.857, 9.764, 5.925], [8.904, 3.281, 9.323], [3.056, 8.067, 11.784], [8.753, 5.523, 7.796], [1.642, 5.239, 5.383], [10.463, 10.106, 14.945], [5.622, 3.816, 6.118], [9.032, 7.354, 5.962], [8.516, 5.862, 6.232], [6.809, 10.379, 10.824], [4.952, 2.414, 6.467], [1.07, 0.944, 10.615], [9.152, 8.893, 6.39], [4.192, 6.049, 5.961], [2.104, 0.169, 5.317], [2.278, 7.878, 5.276], [9.487, 4.816, 5.371], [2.465, 1.555, 9.967], [1.357, 9.98, 11.331], [5.515, 5.344, 6.634], [2.284, 7.912, 8.358], [5.452, 9.636, 10.261], [2.138, 6.531, 7.536], [2.01, 1.713, 7.505], [9.028, 10.396, 8.966], [1.574, 8.379, 11.229], [0.359, 5.746, 11.234], [7.653, 2.881, 10.359], [3.814, 0.082, 8.385], [1.738, 9.137, 7.461], [10.271, 5.402, 9.762], [7.962, 2.982, 11.955], [6.567, 6.251, 10.868], [3.264, 8.272, 14.355], [3.769, 7.419, 13.101], [0.465, 4.179, 5.796], [3.65, 2.209, 5.519], [5.412, 7.43, 12.998], [7.235, 10.062, 23.68], [1.987, 3.051, 23.697], [7.406, 8.152, 19.686], [1.988, 10.055, 23.685], [4.431, 6.548, 23.746], [2.291, 7.938, 16.094], [5.86, 3.051, 22.206], [9.675, 3.055, 23.743], [7.235, 3.058, 23.673], [0.615, 10.056, 22.213], [9.676, 6.558, 23.737], [0.8, 6.24, 19.903], [3.422, 6.175, 16.286], [6.286, 4.76, 18.006], [9.047, 2.911, 16.497], [4.763, 3.329, 18.289], [7.497, 4.878, 19.678], [1.987, 6.558, 23.696], [4.431, 3.046, 23.741], [0.617, 3.057, 22.222], [2.111, 4.739, 19.616], [6.301, 10.29, 16.196], [10.0, 4.806, 21.928], [5.226, 9.965, 17.873], [2.023, 8.303, 21.733], [0.753, 10.231, 19.876], [6.394, 10.094, 19.845], [3.941, 8.479, 17.224], [7.272, 8.305, 21.728], [10.019, 6.74, 18.321], [9.998, 8.307, 21.922], [8.929, 4.901, 18.099], [2.026, 4.808, 21.74], [8.53, 8.306, 23.31], [3.279, 1.298, 23.318], [7.318, 1.503, 19.652], [3.634, 3.38, 16.674], [7.273, 4.813, 21.724], [2.119, 1.264, 19.568], [4.43, 10.048, 23.744], [6.147, 1.67, 17.952], [9.676, 10.056, 23.736], [8.526, 1.306, 23.307], [7.27, 1.306, 21.722], [0.83, 3.07, 20.04], [3.846, 5.309, 18.739], [9.999, 1.309, 21.923], [4.744, 1.299, 21.922], [6.537, 3.243, 15.636], [1.631, 3.369, 14.487], [4.749, 4.802, 21.931], [3.279, 8.298, 23.319], [9.289, 0.036, 16.045], [5.029, 6.586, 17.501], [8.527, 4.806, 23.31], [0.0, 9.978, 17.951], [5.861, 10.052, 22.211], [9.073, 8.636, 18.567], [6.292, 6.353, 16.006], [6.145, 6.527, 20.085], [2.023, 1.311, 21.734], [4.747, 8.3, 21.928], [3.318, 2.969, 19.607], [7.237, 6.557, 23.689], [6.07, 3.132, 20.09], [0.618, 6.556, 22.219], [5.866, 6.552, 22.216], [3.282, 4.799, 23.324], [7.639, 1.442, 16.305], [1.08, 4.51, 17.736], [3.671, 0.428, 18.672], [0.901, 1.428, 17.915], [10.164, 5.129, 12.546], [9.789, 8.79, 14.215], [9.129, 6.698, 16.271], [0.967, 8.028, 17.751], [9.997, 2.943, 18.286], [6.183, 2.816, 13.718], [7.694, 1.463, 14.282], [1.15, 9.701, 16.01], [8.604, 3.09, 19.804], [8.785, 0.969, 18.358], [8.837, 4.778, 14.599], [7.867, 6.961, 13.199], [2.51, 2.016, 13.379], [8.657, 6.566, 19.883], [6.229, 8.177, 18.095], [1.118, 6.391, 15.195], [4.451, 1.791, 13.895], [7.786, 5.015, 16.274], [3.378, 5.83, 13.08], [2.208, 4.589, 16.02], [7.178, 9.104, 14.229], [9.71, 2.869, 13.476], [9.781, 6.557, 14.22]]}, "structure_after_r2SCAN": {"cell_angstrom": [10.5, 10.5, 29.0], "elements": "Si O O Si O O O O O O O O O O Si O O O O Si O Si O Si O O O Si O O Si O Si Si O O O O O Si O O Si Si Si Si Si O O O O O O Si Si O O O Si Si Si Si O O O O O O Si Si O O O O Hf O O Hf Hf O O Hf O O O O O Hf Hf O O Hf Hf O O Hf O O O O O Hf O O O Hf Hf Hf O O Hf O O O Hf O O O O O O O O Hf O Hf Hf Hf Hf O O O O O O O O Hf Hf Hf Hf O O O O O O O Zr Zr O O O O O O Zr O O O O Zr O Zr Pm Pm Zr", "tags": "10011111001101001000000010101101100110010001010000011001001111001111100122122122222111111222112121112121222112121222112211221121211122121222111111111111111111111111111", "positions_angstrom": [[5.796, 5.279, 9.846], [6.033, 1.217, 6.291], [3.886, 8.082, 8.607], [3.279, 4.987, 11.659], [0.569, 0.85, 13.93], [0.458, 7.337, 11.82], [10.34, 0.689, 9.506], [6.426, 3.824, 9.953], [4.447, 2.524, 8.017], [1.002, 2.716, 5.254], [3.31, 3.443, 12.018], [6.889, 1.43, 10.295], [8.086, 0.843, 7.977], [1.413, 7.958, 9.671], [3.244, 1.565, 8.547], [6.092, 9.52, 7.823], [1.946, 5.361, 10.872], [9.304, 9.105, 8.026], [6.905, 5.936, 6.019], [1.547, 9.244, 5.858], [5.449, 5.414, 8.27], [9.769, 4.477, 8.487], [0.288, 3.91, 7.386], [2.596, 6.413, 5.981], [6.768, 10.192, 12.392], [10.462, 9.365, 5.579], [8.194, 9.778, 10.204], [6.982, 0.121, 6.993], [6.181, 4.825, 12.963], [4.387, 5.384, 10.59], [2.14, 1.703, 5.869], [0.82, 2.057, 11.728], [6.598, 6.297, 12.417], [4.805, 9.402, 8.794], [7.857, 9.764, 5.925], [8.902, 3.277, 9.288], [3.067, 8.127, 11.699], [8.753, 5.523, 7.796], [1.642, 5.239, 5.383], [10.475, 10.098, 14.73], [5.622, 3.816, 6.118], [9.032, 7.354, 5.962], [8.516, 5.862, 6.232], [6.805, 10.38, 10.822], [4.952, 2.414, 6.467], [1.041, 0.959, 10.575], [9.152, 8.893, 6.39], [4.192, 6.049, 5.961], [2.104, 0.169, 5.317], [2.278, 7.878, 5.276], [9.487, 4.816, 5.371], [2.471, 1.533, 9.97], [1.312, 10.007, 11.324], [5.515, 5.344, 6.634], [2.284, 7.912, 8.358], [5.449, 9.644, 10.258], [2.138, 6.531, 7.536], [2.01, 1.713, 7.505], [9.021, 10.393, 8.956], [1.561, 8.412, 11.201], [0.432, 5.756, 11.157], [7.666, 2.885, 10.328], [3.814, 0.082, 8.385], [1.738, 9.137, 7.461], [10.278, 5.409, 9.73], [8.021, 3.016, 11.905], [6.722, 6.289, 10.761], [3.338, 8.353, 14.239], [3.823, 7.479, 12.994], [0.465, 4.179, 5.796], [3.65, 2.209, 5.519], [5.461, 7.458, 12.86], [7.21, 10.042, 23.381], [1.962, 3.031, 23.399], [7.399, 8.145, 19.394], [1.963, 10.036, 23.387], [4.406, 6.528, 23.448], [2.327, 7.935, 15.926], [5.835, 3.031, 21.907], [9.65, 3.035, 23.445], [7.21, 3.038, 23.375], [0.59, 10.036, 21.915], [9.652, 6.538, 23.439], [0.774, 6.213, 19.635], [3.472, 6.192, 16.081], [6.267, 4.715, 17.723], [9.167, 2.835, 16.183], [4.747, 3.282, 18.022], [7.484, 4.847, 19.377], [1.962, 6.538, 23.397], [4.406, 3.026, 23.443], [0.592, 3.037, 21.924], [2.1, 4.723, 19.333], [6.343, 10.269, 15.913], [9.975, 4.786, 21.629], [5.252, 9.968, 17.58], [1.999, 8.284, 21.435], [0.764, 10.218, 19.619], [6.371, 10.082, 19.56], [3.939, 8.472, 17.09], [7.247, 8.285, 21.43], [10.004, 6.73, 18.051], [9.973, 8.287, 21.623], [8.92, 4.868, 17.806], [2.002, 4.788, 21.442], [8.505, 8.286, 23.012], [3.254, 1.278, 23.02], [7.319, 1.486, 19.364], [3.652, 3.358, 16.396], [7.248, 4.794, 21.426], [2.128, 1.256, 19.279], [4.405, 10.028, 23.445], [6.176, 1.662, 17.664], [9.652, 10.036, 23.438], [8.502, 1.286, 23.009], [7.245, 1.287, 21.423], [0.814, 3.048, 19.758], [3.842, 5.273, 18.492], [9.974, 1.289, 21.625], [4.719, 1.279, 21.624], [6.605, 3.232, 15.392], [1.641, 3.381, 14.281], [4.724, 4.782, 21.632], [3.254, 8.278, 23.021], [9.27, -0.043, 15.821], [5.062, 6.586, 17.314], [8.502, 4.786, 23.012], [0.003, 9.952, 17.707], [5.836, 10.032, 21.913], [9.079, 8.628, 18.328], [6.303, 6.378, 15.785], [6.104, 6.521, 19.748], [1.998, 1.291, 21.435], [4.722, 8.28, 21.63], [3.296, 2.964, 19.349], [7.212, 6.537, 23.391], [6.052, 3.105, 19.808], [0.593, 6.537, 21.92], [5.841, 6.532, 21.918], [3.257, 4.779, 23.025], [7.683, 1.438, 16.046], [1.09, 4.486, 17.468], [3.713, 0.498, 18.369], [0.919, 1.399, 17.648], [10.309, 5.063, 12.459], [9.803, 8.806, 13.968], [9.132, 6.722, 16.033], [0.971, 8.017, 17.547], [10.01, 2.922, 18.007], [6.294, 2.82, 13.455], [7.828, 1.482, 14.058], [1.154, 9.672, 15.787], [8.588, 3.078, 19.513], [8.81, 0.954, 18.111], [8.88, 4.77, 14.395], [7.917, 6.987, 13.096], [2.57, 2.056, 13.173], [8.621, 6.536, 19.589], [6.291, 8.197, 17.773], [1.156, 6.417, 15.023], [4.525, 1.838, 13.605], [7.761, 5.022, 16.002], [3.374, 5.898, 13.023], [2.252, 4.612, 15.776], [7.335, 9.068, 14.127], [9.782, 2.848, 13.419], [9.845, 6.542, 14.014]]}, "notes_on_the_results": {"known_limit": "Where our DFT code holds a lanthanide's 4f shell in the core, it uses pslibrary's PAW files with an added f projector. That projector was set by agreement with VASP, so a repeat in VASP isn't wholly independent. "}, "run_times": ["melt and quench of 2 cells with the learned potential PET-MAD, 64 runs (167 atoms): 2,367 to 5,759 s each on 4 vCPUs (AMD EPYC, Intel Xeon).", "r²SCAN relaxation in our DFT code, 127 runs (167 atoms): 127 to 958 s each on 16 vCPUs (AMD EPYC, Intel Xeon).", "HSE06 single point in our DFT code, 4 runs (167 atoms): 510 to 1,216 s each on 16 vCPUs (AMD EPYC, Intel Xeon)."]}